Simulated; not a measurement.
{"formula": "TiTaFe2Ir2Al2", "space_group": "P-4m2", "property": "a calculation that gave no result", "of": {"calculation": "magnetocrystalline anisotropy", "settings": {"functional": "r2SCAN", "self-consistent": false}}, "method": {"name": "magnetocrystalline anisotropy, for the crystal as relaxed in r²SCAN", "program": "dft"}, "notes": ["The remaining notes are on the crystal's structure and ground state.", "r²SCAN puts the magnetic metals Cr, Fe and Co too low in energy beside many of their compounds, so one that has been made can seem unstable, most of all where that element is among its competing phases.", "r²SCAN can give a metal moments that are too large, or that the real one lacks, and can choose the wrong order."], "structure": {"cell": {"a": 4.306, "c": 5.944}, "sites": [["Ti", "1a", 0, 0, 0], ["Ta", "1c", 0.5, 0.5, 0.5], ["Fe", "2g", 0, 0.5, 0.2483], ["Ir", "2g", 0, 0.5, 0.7518], ["Al", "1b", 0.5, 0.5, 0], ["Al", "1d", 0, 0, 0.5]], "relaxed_in": "r²SCAN", "starting_structure": "a calculated one from the Open Quantum Materials Database"}, "ground_state": {"method": "r²SCAN", "program": "dft", "energy_above_hull_meV_per_atom": 5, "magnetic_order": "antiferromagnetic"}, "notes_on_the_results": {"notes": ["The anisotropy is not settled, since the spins' response to spin–orbit coupling comes out unstable. An unstable response may be the method's fault, or the calculated collinear order may be no minimum."]}, "run_times": {"this_calculation": ["r²SCAN single point with force-theorem magnetic anisotropy, stopped by an error, 3 runs (16 atoms, 6×6×6 k-mesh, spin-polarised): 98 s to 3.9 min each on 16 vCPUs (AMD EPYC), summing to 7.5 min."]}}